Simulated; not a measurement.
{"formula": "Cs2Pd2Au", "space_group": "R-3m", "property": "Mössbauer parameters", "of": {"nucleus": "197Au"}, "method": {"name": "r²SCAN+rVV10", "program": "dft", "known_error": "Those of linear gold(I) were 11 to 38% too small, and those of square-planar gold(III) up to 1.9 mm/s off, most of all where the measured one is near zero. These runs use the DFT code's usual PAW data, as the ground state did."}, "notes": ["The hyperfine field rests on the calculated magnetic order, leaves out its orbital and dipolar parts, which can be as large, and isn't given as a value. It has hardly been tested at this nucleus, and may be several times off.", "Spin–orbit coupling is left out, which can move the gradients at and beside Au. In our tests it moved some heavy elements' by next to nothing, and Bi's in Bi₂Se₃ by over half.", "The gradients are those of the magnetic state, whose order, uneven filling of the orbitals or slight distortion can give a site a gradient or an asymmetry that the structure's symmetry forbids.", "The line was fitted to shifts from −1.47 to +2.45 mm/s, so one outside that range may be further off."], "caution": "The crystal's structure or ground state is in some doubt; see the notes after the results.", "structure": {"cell": {"a": 4.651, "c": 32}, "sites": [["Cs", "6c", 0, 0, 0.4209], ["Pd", "6c", 0, 0, 0.3255], ["Au", "3a", 0, 0, 0]], "relaxed_in": "r²SCAN+rVV10", "starting_structure": "a calculated one from the Alexandria database"}, "values": {"sites": {"Au": {"isomer_shift_mm_per_s": null, "quadrupole_splitting_mm_per_s": 3.3, "Vzz_1e21_V_per_m2": 31.1, "asymmetry": 0, "Vzz_axis": "along c", "contact_hyperfine_field_T": null}}}, "ground_state": {"method": "r²SCAN+rVV10", "program": "dft", "energy_above_hull_meV_per_atom": 1, "magnetic_order": "ferromagnetic", "kind_of_order_is_decided_in_this_method": false}, "notes_on_the_results": {"notes": ["The parameters are for atoms at rest. Velocities are for the γ ray of 77.3 keV. The splitting has the sign of eQVzz, for the ground level's tabulated quadrupole moment Q of +547 mb (Stone, IAEA, INDC(NDS)-0833, 2021).", "At Au the isomer shift comes out as +4.03 mm/s.", "At Au the calculation gives a contact hyperfine field of +3.2 T, counted as positive along the crystal's net spin moment.", "By Löwdin's projections in the DFT code, Au's d orbitals hold 9.69 electrons, and dxy + dx²−y² − (dxz + dyz)/2 − dz² is −0.10, with z along the axis of Vzz. These counts move charge from anions to cations, so they compare only between sites with like neighbours, and to about 0.03 electron. A positive imbalance makes Vzz more positive, but uneven p orbitals, which aren't counted, often outweigh it.", "The isomer shift is against a source in Pt, from the density at the nucleus by a straight line that is fitted to the measured shifts of 12 sites. It misses those by nearly a fifth of their range, so the shift isn't given as a value.", "The remaining notes are on the crystal's structure and ground state.", "The magnetic order is undecided, since the lowest states are too close to rank with confidence. DFT often gives a metal weak moments that the real one lacks, so this one's may not be real."]}, "run_times": {"this_property": ["r²SCAN+rVV10 single point with electric field gradients (5 atoms, 2,700 k-points, spin-polarised): 40 s on 16 vCPUs (Intel Xeon).", "r²SCAN+rVV10 single point with electric field gradients on a coarser k-mesh as a check (5 atoms, 968 k-points, spin-polarised): 98 s on 4 vCPUs (Intel Xeon).", "r²SCAN+rVV10 single point (5 atoms, 512 k-points, spin-polarised): 20 s on 16 vCPUs (AMD EPYC).", "Together these used 23 vCPU-minutes."]}}